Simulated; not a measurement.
{"formula": "BaMg2V2O8", "space_group": "I4_1/acd", "property": "lattice thermal conductivity", "of": {"temperature_K": 300}, "method": {"name": "the phonons' Boltzmann equation with three-phonon, four-phonon and isotope scattering, and wave-like tunnelling between branches, on forces from r²SCAN", "program": "The DFT code, phono3py 4.13 and FourPhonon 1.3, with our own scripts for the force constants", "known_error": "In our test of r²SCAN near 300 K on 44 crystals that are bonded in three dimensions, it lay typically 13% above single crystals' measured values and 50% above polycrystals', and one in ten was off by a factor of 2."}, "notes": ["The conductivity is a mean over directions, for the perfect lattice as it is at 0 K, whether or not that survives to this temperature.", "The force constants were fitted to the forces in 28 randomly displaced supercells, with Born charges found by perturbation theory with r²SCAN.", "The strongest bonds set the cubic forces' share, which says little of a loosely held atom.", "The carriers' medians are weighted by the heat that each mode carries, and that of the free path needn't be the product of the other two. These medians follow whichever modes still carry the heat, so more scattering can raise them.", "Branches are counted from the lowest at each wavevector.", "The phonons' mesh has 90 wavevectors, and a listed mode's share of the heat is that of all its equivalent wavevectors together. The modes nearest Γ also stand for the longer waves that the mesh misses, so their shares, and those of the lowest frequencies, depend on the mesh.", "Tunnelling between branches is in the conductivity, and is left out of the shares of the heat and of the medians.", "The grains' walls are taken to scatter every phonon. The values by axis within one grain have the bulk crystal's tunnelling.", "An element's sites are numbered in the order in which the structure lists them.", "Wavevectors q are in the reciprocal axes of the conventional cell.", "The remaining notes are on the crystal's structure and ground state.", "In our tests on thirteen oxides of pentavalent V, the gap in r²SCAN was from 13% narrower than the measured one to 30% wider, and more often wider."], "values": {"conductivity_W_per_m_K": 3.0, "conductivity_by_axis_W_per_m_K": {"a": 2.4, "b": 2.4, "c": 4.4}, "isotopically_pure_conductivity_W_per_m_K": 3.1, "conductivity_in_100_nm_grains_W_per_m_K": 2.4, "conductivity_by_axis_within_one_100_nm_grain_W_per_m_K": {"a": 1.9, "b": 1.9, "c": 3.3}, "frequency_below_which_heat_is_carried_in_100_nm_grains_cm-1": {"50%": 71, "90%": 292}, "percent_of_heat_by_the_lowest_three_branches_in_100_nm_grains": 49, "lattice_thermal_diffusivity_mm2_per_s": 1.2, "isochoric_heat_capacity_MJ_per_m3_K": 2.44, "heat_carriers": {"median_free_path_nm": 19, "median_speed_km_per_s": 2.5, "median_lifetime_ps": 8.2, "percent_of_heat_capacity_that_carries_half_the_heat": 0.6}, "frequency_below_which_heat_is_carried_cm-1": {"50%": 54, "90%": 233}, "percent_of_heat_by_frequency_cm-1": {"0 to 50": 43, "50 to 100": 30, "100 to 150": 9, "150 to 200": 5, "200 to 250": 4, "250 to 300": 2, "300 to 350": 2, "over 350": 4}, "percent_of_heat_by_branch": {"1": 24, "2": 26, "3": 12, "4": 3, "5": 4, "6": 1, "7 to 156": 32}, "modes_that_carry_the_most_heat": [{"branch": 2, "at": "q = (1/3, 0, 1/5)", "equivalent_wavevectors": 8, "frequency_cm-1": 42, "speed_km_per_s": 3.3, "lifetime_ps": 18, "percent_of_heat": 7.3}, {"branch": 1, "at": "q = (1/3, 0, 0)", "equivalent_wavevectors": 4, "frequency_cm-1": 31, "speed_km_per_s": 3.4, "lifetime_ps": 24, "percent_of_heat": 6.7}, {"branch": 2, "at": "q = (0, 0, 1/5)", "equivalent_wavevectors": 2, "frequency_cm-1": 29, "speed_km_per_s": 3.5, "lifetime_ps": 46, "percent_of_heat": 5.7}, {"branch": 1, "at": "q = (0, 0, 1/5)", "equivalent_wavevectors": 2, "frequency_cm-1": 29, "speed_km_per_s": 3.5, "lifetime_ps": 46, "percent_of_heat": 5.7}, {"branch": 2, "at": "q = (1/3, 0, 0)", "equivalent_wavevectors": 4, "frequency_cm-1": 32, "speed_km_per_s": 2.9, "lifetime_ps": 27, "percent_of_heat": 5.2}, {"branch": 3, "at": "q = (0, 0, 1/5)", "equivalent_wavevectors": 2, "frequency_cm-1": 43, "speed_km_per_s": 4.4, "lifetime_ps": 23, "percent_of_heat": 4.4}, {"branch": 1, "at": "q = (1/3, 0, 1/5)", "equivalent_wavevectors": 8, "frequency_cm-1": 38, "speed_km_per_s": 2.7, "lifetime_ps": 15, "percent_of_heat": 4.1}, {"branch": 3, "at": "q = (1/3, 0, 0)", "equivalent_wavevectors": 4, "frequency_cm-1": 50, "speed_km_per_s": 4.1, "lifetime_ps": 8.6, "percent_of_heat": 3.5}], "heat_capacity_weighted_anharmonic_linewidth_percent_of_frequency": 1.8, "cubic_forces_at_classical_thermal_displacements_percent_of_harmonic": 15, "four_phonon_percent_of_heat_carrying_phonons_scattering": 5, "tunnelling_percent_of_conductivity": 23}, "structure": {"origin_choice": 2, "cell": {"a": 12.41, "c": 8.459}, "sites": [["Ba", "8a", 0, 0.25, 0.375], ["Mg", "16f", 0.168, 0.418, 0.125], ["V", "16e", 0.0809, 0, 0.25], ["O", "32g", 0.0017, 0.087, 0.654], ["O", "32g", 0.1588, 0.073, 0.3825]], "relaxed_in": "r²SCAN", "starting_structure": "a measured one from the Crystallography Open Database"}, "ground_state": {"method": "r²SCAN", "program": "dft", "energy_above_hull_meV_per_atom": 0, "magnetic_order": "none"}, "notes_on_the_results": {"notes": ["The conductivity would be 4% higher without four-phonon scattering, and unchanged in the relaxation-time approximation.", "Our own correction for the longest sound waves, which phono3py's mesh samples poorly, gives 14% of the conductivity.", "Tunnelling isn't calculated again for the mean values without four-phonon scattering, with one isotope of each element and in grains, but is held at 0.72 W/(m K).", "By the fitted force constants, the lowest optical mode at Γ is 43 cm⁻¹, with 44% of its kinetic energy on Ba, 27% on O (19% on O1) and 27% on V; and the lowest mode of the waves that double the cell, at q = (1/2, 1/2, 0), is 43 cm⁻¹, with 68% of its kinetic energy on Ba, 16% on O (10% on O1) and 12% on V.", "A separate calculation of its harmonic spectrum, by frozen waves, found no imaginary mode at its own wavevectors."]}, "run_times": {"this_property": ["Drawing of randomly displaced supercells: 6 s on 4 vCPUs (AMD EPYC).", "r²SCAN single point, 32 runs: from 19 s (156 atoms, 2 k-points) to 3.1 min (260 atoms, 4 k-points) on 16 vCPUs (AMD EPYC), summing to 28 min.", "r²SCAN DFPT permittivity and Born charges with their ground state (52 atoms, 3×3×3 k-mesh, further k-points of its own for the field's response): 35 s on 16 vCPUs (AMD EPYC).", "phono3py and FourPhonon, phonon Boltzmann transport with three-phonon scattering and randomly sampled four-phonon processes, after a fit of force constants to given forces (52 atoms, 90 three-phonon q-points): 7.0 min on 16 vCPUs (AMD EPYC).", "Together these used 9.5 vCPU-hours."]}}